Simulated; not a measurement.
{"formula": "Pd3CuGa4", "space_group": "R3", "property": "optical response and colour of a metal", "method": {"name": "r²SCAN", "program": "dft", "known_error": "In our tests on 21 metals, its reflectance near 633 nm missed the measured one by 4 percentage points in the median, but by 19 to 28 in copper, TiN and AuAl₂, and in an earlier test by 38 in VN."}, "notes": ["The spectrum is that of independent particles, without local fields or spin–orbit coupling. The free electrons' damping isn't calculated, but taken as 0.1 eV. The transitions between bands are smeared by 0.1 eV, and their lifetimes, which would smooth peaks and dips, are left out.", "A reflectance is a flat surface's at normal incidence, and the colour is that of its mirror reflection in daylight. They and ε are means over polarisations. The film is free-standing and has that mean ε, and the sunlight is AM1.5G. The sphere is far smaller than the wavelength, and a value for a range is a mean over photon energy.", "The lowest plasmon is taken as the first energy at which ε₁ rises through zero with an ε₂ under 2, or under 5 if that zero is sharp. The strongest peak of energy loss can lie far higher. Over 8 eV ε₁ often grazes zero, so the plasmon can be many eV wide, and another zero could have counted. Its energy hasn't been tested against measurement."], "structure": {"cell": {"a": 6.896, "c": 8.434}, "sites": [["Pd", "9b", 0.0229, 0.7565, 0], ["Cu", "3a", 0, 0, 0.525], ["Ga", "3a", 0, 0, 0.2255], ["Ga", "9b", 0.101, 0.3929, 0.4349]], "relaxed_in": "r²SCAN", "starting_structure": "a calculated one, made by putting other elements into a structure from the Materials Project or the Crystallography Open Database and relaxing it with the learned potential PET-OMat"}, "values": {"unscreened_plasma_energy_of_free_electrons_eV": 4.94, "least_unscreened_plasma_energy_over_polarisations_eV": 4.55, "polarisation_of_plasmon_and_onset": "across c", "lowest_plasmon_eV": 17.09, "interband_onset_eV": null, "reflectance_percent": {"450 nm": 55, "550 nm": 64, "633 nm": 60, "650 nm": 59}, "permittivity_at_633_nm": {"ε1": 2.8, "ε2": 32}, "interband_ε2": {"0.5 eV": 20, "0.75 eV": 24, "1 eV": 26, "1.25 eV": 25, "1.5 eV": 27, "2 eV": 32, "3 eV": 16, "5 eV": 6.7}, "colour_CIELAB": {"L*": 83, "a*": -4, "b*": 6, "C*": 7}, "sunlight_absorbed_by_an_opaque_piece_percent": 41, "daylight_through_a_10_nm_film_percent": 15, "width_of_hyperbolic_range_eV": 0.0, "absorption_of_a_small_sphere_in_water_um2_per_um3": {"400 to 700 nm": 13, "700 to 1350 nm": 4.4}, "mean_interband_ε2_from_800_to_2500_nm": 25}, "ground_state": {"method": "r²SCAN", "program": "dft", "energy_above_hull_meV_per_atom": 6, "magnetic_order": "none"}, "notes_on_the_results": {"notes": ["The free electrons' plasma energy is 4.94 eV (5.1 across c and 4.6 along c). The plasmon is given for light polarised across c, where the crystal conducts best. That polarisation's ε₁ first rises through zero at 0.99 eV, but with an ε₂ of 29 that is too damped to count as a plasmon. The lowest zero that is sharp, or has little loss, is the plasmon at 17.09 eV.", "Up to 8 eV, the mean ε₂ of the transitions between bands has local peaks of 32 at 2.0 eV and 7.9 at 5.6 eV. For light polarised across c, the ε₂ of the transitions between bands is already over 1 at 0.3 eV, the lowest energy that is looked at, so no onset is given. A clear window, in which it stays under 1 just above the plasmon, is looked for only where the plasmon lies under 5 eV.", "At 633 nm, by axis, ε is −0.16 + 31i across c and 8.8 + 33i along c. Depending on the polarisation, it reflects 61% across c and 58% along c, a contrast of 2 points by the unrounded values.", "The absorption of a small sphere of it in water has no strong, clear peak between 0.5 and 5 eV, but rises to 63 μm² per μm³ by 5 eV. The sphere's plasmon needs ε₁ near −3.5 and a small ε₂.", "From 4.98 eV to 5.51 eV, ε₁ is negative for one polarisation and positive for another, and that is the widest of several such stretches. But to count as hyperbolic it has to be larger in size than ε₂ in both, and no such range is 0.05 eV wide. Within that stretch it comes nearest at 5.25 eV, where ε is −0.19 + 7.4i across c and 0.19 + 7.3i along c."]}, "run_times": {"this_property": ["r²SCAN single point with independent-particle optics (8 atoms, 500 k-points, 116 bands, k·p interpolation between the k-points): 1.9 min on 4 vCPUs (AMD EPYC)."]}}